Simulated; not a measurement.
{"formula": "ZnGeAs2", "space_group": "P-4m2", "property": "Seebeck coefficient against doping and temperature", "of": {"carriers": "electrons"}, "method": {"name": "Boltzmann equation at a constant relaxation time, on r²SCAN's bands with spin–orbit coupling", "program": "The DFT code and BoltzTraP2 26.3.1", "known_error": "In our tests on six undoped semimetals at 300 K, it had the wrong sign in four, and missed the measured coefficients by 9 to 177 μV/K. In later tests with the DFT code on ScAs and WSi₂, whose bands overlap by over 1 eV, it had the right signs, and missed their small coefficients by up to 7 μV/K. Our only test on a doped crystal whose bands overlap by over 0.1 eV in r²SCAN was Cu₃SbSe₄, which is really a semiconductor, and there it missed measured coefficients by up to 340 μV/K."}, "notes": ["BoltzTraP2 interpolated the bands from 604 k-points that symmetry leaves distinct, and misses further points near the edges by about 1 meV.", "Each mass is that of one parabolic band with as many electrons and the same conductivity or Seebeck coefficient. Those are of the electrons alone, and count the undoped crystal's own among them.", "The values without an axis are for grains of all orientations side by side.", "While one sign of carrier conducts, the coefficient depends on how the relaxation time changes with energy, and not on its length. The second set of values has scattering in proportion to the density of states, which in doped crystals missed measurements by more, nearly always falling short, and sometimes had the wrong sign. Among undoped semimetals it had the measured sign in CoSi, NbP, NbAs, TaAs and ScAs, but on r²SCAN's bands not in Fe₂VAl.", "Doping only moves the Fermi level in the static crystal's bands, which is crude at 10²¹ per cm³. Phonon drag and polarons are left out, and whether the crystal can be so doped or so heated isn't calculated."], "caution": "Some of these results are doubtful; see the notes after them.", "values": {"net_doping_per_cm3": [1e+18, 1e+19, 1e+20, 1e+21], "seebeck_coefficient_microvolt_per_K": {"300 K": [0, -6, -39, null], "600 K": [-8, -15, -61, null], "900 K": [-13, -19, -67, null]}, "seebeck_coefficient_with_scattering_by_density_of_states_microvolt_per_K": {"300 K": [-66, -69, -19, null], "600 K": [-74, -73, -41, null], "900 K": [-69, -68, -50, null]}, "seebeck_coefficient_by_axis_microvolt_per_K": {"a": {"300 K": [0, -6, -40, null], "600 K": [-11, -18, -63, null], "900 K": [-18, -24, -70, null]}, "c": {"300 K": [0, -5, -37, null], "600 K": [-1, -8, -56, null], "900 K": [1, -5, -57, null]}}, "conductivity_over_relaxation_time_1e18_per_ohm_m_s": {"300 K": [9.3, 9.3, 15, null], "600 K": [12, 12, 17, null], "900 K": [16, 16, 20, null]}, "conductivity_over_relaxation_time_by_axis_1e18_per_ohm_m_s": {"a": {"300 K": [10, 10, 17, null], "600 K": [13, 13, 18, null], "900 K": [17, 18, 22, null]}, "c": {"300 K": [7.7, 7.7, 12, null], "600 K": [9.8, 9.9, 13, null], "900 K": [13, 13, 15, null]}}, "undoped_seebeck_coefficient_microvolt_per_K": {"300 K": 0, "600 K": -7, "900 K": -12}, "undoped_seebeck_coefficient_with_scattering_by_density_of_states_microvolt_per_K": {"300 K": -66, "600 K": -74, "900 K": -69}, "undoped_seebeck_coefficient_by_axis_microvolt_per_K": {"a": {"300 K": 0, "600 K": -10, "900 K": -18}, "c": {"300 K": 0, "600 K": 0, "900 K": 2}}, "undoped_conductivity_over_relaxation_time_1e18_per_ohm_m_s": {"300 K": 9.3, "600 K": 12, "900 K": 16}, "undoped_conductivity_over_relaxation_time_by_axis_1e18_per_ohm_m_s": {"a": {"300 K": 10, "600 K": 13, "900 K": 17}, "c": {"300 K": 7.7, "600 K": 9.8, "900 K": 13}}, "undoped_carriers_of_each_sign_per_cm3": {"300 K": 3.8e+19, "600 K": 5.2e+19, "900 K": 7.5e+19}, "fermi_level_above_the_conduction_band_bottom_eV": {"300 K": [0.16, 0.17, 0.29, null], "600 K": [0.18, 0.19, 0.29, null], "900 K": [0.21, 0.21, 0.29, null]}, "conductivity_mass_in_electron_masses": {"300 K": [0.17, 0.17, 0.19, null], "600 K": [0.18, 0.18, 0.19, null], "900 K": [0.19, 0.19, 0.21, null]}, "seebeck_mass_in_electron_masses": {"300 K": [0.25, 0.25, 0.3, null], "600 K": [0.27, 0.28, 0.31, null], "900 K": [0.31, 0.31, 0.34, null]}, "highest_power_factor_over_relaxation_time_1e10_W_per_m_K2_s": {"300 K": 3.9, "600 K": 18, "900 K": 40}, "doping_at_that_power_factor_per_cm3": {"300 K": 8e+20, "600 K": 9e+20, "900 K": 9e+20}, "seebeck_coefficient_at_that_power_factor_microvolt_per_K": {"300 K": -22, "600 K": -46, "900 K": -68}, "overlap_of_these_bands_eV": 0.24}, "structure": {"cell": {"a": 3.98, "c": 5.685}, "sites": [["Zn", "1a", 0, 0, 0], ["Ge", "1c", 0.5, 0.5, 0.5], ["As", "2g", 0, 0.5, 0.2435]], "relaxed_in": "r²SCAN", "starting_structure": "a calculated one from the Materials Project"}, "ground_state": {"method": "r²SCAN", "program": "dft", "energy_above_hull_meV_per_atom": 27, "magnetic_order": "none"}, "notes_on_the_results": {"notes": ["The undoped crystal's own electrons and holes change the coefficient by 10 μV/K or more up to 10¹⁹ per cm³ at 300 K, up to 10²⁰ at 600 K and up to 10²⁰ at 900 K, and the second set's often at heavier doping and lower temperature too. Those values hang on the overlap, and on giving electrons and holes the same relaxation time. r²SCAN can close a real gap.", "The bands have an overlap of 0.24 eV, against an overlap of 0.18 eV without spin–orbit coupling. A narrow gap or an overlap can change much with the method, and these results with it.", "Within 0.3 eV of their bottom, the conduction bands have minima at R (2 valleys) and at a point near k = (0, 0, 0.03) (2 valleys, 0.26 eV higher). Here k is in the reciprocal axes of the conventional cell. Valleys with a barrier of under 15 meV between them count as one.", "If the real crystal has a gap, even HSE06 may leave it too narrow or closed, since the structure was relaxed without one, which can move the bonds that set it.", "The undoped values hang on the overlap, and the coefficient above all on the assumption that electrons and holes have the same relaxation time.", "A null Seebeck coefficient at one doping is where the Fermi level would lie over 0.5 eV beyond the overlap, which wasn't calculated.", "The highest power factor is sought among the dopings of 10¹⁷ to 10²¹ per cm³ that give the coefficient the carriers' own sign, and leave the Fermi level within 0.5 eV of the overlap. At 300, 600 and 900 K it is still rising at one of those limits. At 300, 600 and 900 K its coefficient is under 100 μV/K in size, so the carriers' own conduction of heat would leave a poor thermoelectric.", "The remaining notes are on the crystal's structure and ground state.", "The crystal lies 27 meV per atom above another structure of this formula, a measured one (COD 2310650) in space group I-42d.", "The ground state's bands, in r²SCAN, touch or overlap only slightly, and that functional can close a real gap."]}, "run_times": {"this_property": ["r²SCAN+SOC single point with band energies, 4 runs (4 atoms, 576 k-points): from 9 s (bands at 54 k-points) to 18 s (bands at 260 k-points) on 16 vCPUs (AMD EPYC), summing to 56 s.", "BoltzTraP2, band interpolation and Boltzmann transport (4 atoms, 10 bands, 604 irreducible k-points): 24 s on 4 vCPUs (Intel Xeon).", "BoltzTraP2, band interpolation and search for valleys (4 atoms, 10 bands, 604 irreducible k-points): 37 s on 4 vCPUs (Intel Xeon).", "Together these used 19 vCPU-minutes."]}}